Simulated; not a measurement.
{"series": "A molecule breaks one of a surface atom's bonds (the etchant: HBr; the proton's relay: none; the surface: Si₀.₅Ge₀.₅(100), with OH on each dimer's Si and H on its Ge, on alternate sides of the row; the site: 6; the atom's end groups: (OH); the atom's bonds to the solid: 3; the kind of bond: one to the solid)", "what_changes": "the bond", "about": "These values are gathered from the members' own records, and the series may have further members that aren't given here. A pair of members is compared in the methods that have both. The methods disagree on it if two put it in opposite orders, each by more than any stated margin, and it's otherwise too close to tell if one is within that margin. Signs are counted likewise. A percentage is null where the mean size is within the margin. Agreement between methods doesn't show that they're right.", "quantities": [{"quantity": "the reaction energy, in eV", "methods_and_checks": ["Plane-wave PAW DFT on slabs in the DFT code, with no zero-point terms. A learned potential proposed the structures, r²SCAN+rVV10 converged them, and any other method is a single point on those. Where 17 saddles from the same search were set against experiments, mostly for small molecules on silicon and metals, r²SCAN+rVV10's energy from the gas was off by 0.38 eV on average (70% of their mean size), and too low in 16. Against seven measured activation energies of eliminations from silanes, halodisilanes and germanes in the gas, r²SCAN+rVV10 with zero-point terms was off by 0.18 eV on average (8%), and missed our mark on the changes between like reactions (0.28 eV off, or about 100% of their mean size). On those molecules ωB97M-V (7%) and CCSD(T) (5%) met our marks. The highest step of one atom's removal didn't predict the measured activation energies of eight whole etches of Si and SiO₂, and missed our mark. Three of those, all by halogens or their atoms, had a stage for which no path to a stable product was found, and the other five were off by 0.8 eV on average (about 80%). RPBE has no dispersion term, so can put a state that dispersion binds, as it does a large adsorbed molecule, far too high. The methods' agreement is therefore also counted without it."], "members": [{"member": "to *GeH (a dimer bond)", "note": "Its own record lists a doubt.", "r²SCAN+rVV10": -1.11, "HSE06-D3(BJ)": -1.12, "rev-vdW-DF2": -0.97, "RPBE": -0.31, "ωB97M-V": -1.21}, {"member": "to *Si (a back bond)", "note": "Its own record lists a doubt. It's to the lowest product found, which is at another bond or site than the path. The path's own is -0.37 eV in r²SCAN+rVV10.", "r²SCAN+rVV10": -0.7, "HSE06-D3(BJ)": -0.67, "rev-vdW-DF2": -0.62, "RPBE": -0.06, "ωB97M-V": -0.78}], "agreement": {"margin": 0.03, "all methods but RPBE": {"on_each_member's_sign": {"agree": 2, "disagree": 0}, "on_each_pair's_order": {"agree": 1, "disagree": 0}}, "all methods": {"on_each_member's_sign": {"agree": 2, "disagree": 0}, "on_each_pair's_order": {"agree": 1, "disagree": 0}}, "HSE06-D3(BJ) against r²SCAN+rVV10": {"on_each_member's_sign": {"agree": 2, "disagree": 0}, "on_each_pair's_order": {"agree": 1, "disagree": 0}, "mean_difference": 0.01, "mean_absolute_difference_as_percent_of_the_mean_size": 2.2, "mean_absolute_difference_in_changes_between_members_as_percent_of_their_mean_size": 9.8}, "rev-vdW-DF2 against r²SCAN+rVV10": {"on_each_member's_sign": {"agree": 2, "disagree": 0}, "on_each_pair's_order": {"agree": 1, "disagree": 0}, "mean_difference": 0.11, "mean_absolute_difference_as_percent_of_the_mean_size": 12.2, "mean_absolute_difference_in_changes_between_members_as_percent_of_their_mean_size": 14.6}, "ωB97M-V against r²SCAN+rVV10": {"on_each_member's_sign": {"agree": 2, "disagree": 0}, "on_each_pair's_order": {"agree": 1, "disagree": 0}, "mean_difference": -0.09, "mean_absolute_difference_as_percent_of_the_mean_size": 9.9, "mean_absolute_difference_in_changes_between_members_as_percent_of_their_mean_size": 4.9}, "RPBE against r²SCAN+rVV10": {"on_each_member's_sign": {"agree": 2, "disagree": 0}, "on_each_pair's_order": {"agree": 1, "disagree": 0}, "mean_difference": 0.72, "mean_absolute_difference_as_percent_of_the_mean_size": 79.6, "mean_absolute_difference_in_changes_between_members_as_percent_of_their_mean_size": 39.0}}}]}